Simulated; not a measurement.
{"formula": "Cu2P3O9", "space_group": "Cmcm", "property": "electronic permittivity and Born charges", "method": {"name": "HSE06 perturbation theory, with the ions held, on the structure from r²SCAN", "program": "dft", "known_error": "In our tests of HSE06 on 15 magnetic insulators, beside four in which it gave no value or didn't finish, the electronic permittivity was typically 6% from the measured one, and no crystal's mean error was much over 10%, except in two compounds of Eu, whose values were 20 and 51% too high."}, "notes": ["HSE06, or a U, can also open a gap in a crystal that is really a metal, and an insulator's response then doesn't apply to it.", "The remaining notes are on the crystal's structure and ground state.", "r²SCAN binds monovalent Cu in oxides too weakly against divalent Cu and the metal, by about 0.1 eV for each Cu atom in our test against measurement. So it makes Cu₂O unstable against CuO and Cu, though the real one is stable.", "Without a U, r²SCAN can turn an insulating oxide or halide with moments into a metal.", "r²SCAN can give a metal moments that are too large, or that the real one lacks, and can choose the wrong order."], "caution": "Some of these results are doubtful; see the notes after them.", "values": {"electronic_permittivity": null, "refractive_index": null, "principal_refractive_indices": null, "birefringence": null, "reflectance_below_the_gap": null, "electronic_polarisability_Å3_per_formula_unit": null, "electronic_permittivity_tensor": null, "born_charges_e": null}, "structure": {"cell": {"a": 10.405, "b": 7.04, "c": 9.443}, "sites": [["Cu", "8e", 0.16, 0, 0], ["P", "4c", 0, 0.213, 0.25], ["P", "8g", 0.1417, 0.5773, 0.25], ["O", "4c", 0, 0.6645, 0.25], ["O", "8f", 0, 0.0984, 0.1148], ["O", "8g", 0.1174, 0.3528, 0.25], ["O", "16h", 0.2043, 0.3704, 0.6138]], "relaxed_in": "r²SCAN", "starting_structure": "a calculated one from the Alexandria database"}, "ground_state": {"method": "r²SCAN", "program": "dft", "energy_above_hull_meV_per_atom": 60, "magnetic_order": "ferromagnetic", "kind_of_order_is_decided_in_this_method": false}, "notes_on_the_results": {"notes": ["No permittivity is given. In HSE06 this magnet came out with no gap, or almost none. Its states weren't searched in that functional, so that needn't be the lowest.", "The crystal has no gap in r²SCAN, and a separate run found one of 0.10 eV in HSE06.", "The remaining notes are on the crystal's structure and ground state.", "The crystal's relaxation began in space group P6_3/mcm with 28 atoms in the primitive cell, and didn't keep that symmetry.", "The magnetic order is undecided, since the lowest states are too close to rank with confidence.", "The ground state's Fermi level lies about 0.3 eV above a gap of about 0.7 eV, with 2 electrons between them for every 28 atoms, and about 0.4 eV below a gap of about 1.8 eV, with 2 holes between them for every 28 atoms."]}, "run_times": {"this_property": ["HSE06 single point (28 atoms, 32 k-points, spin-polarised): 77 s on 16 vCPUs (Intel Xeon)."]}}